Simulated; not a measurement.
{"formula": "La12Ga6C", "space_group": "R-3", "property": "magnetic ground state among collinear orders", "method": {"name": "r²SCAN", "program": "dft", "known_error": "On metals with no moment on V to Ni or in an f shell in our tests, it told rightly whether a magnet has a net moment or is an antiferromagnet in 4 of 7, gave moments to 7 of 18 that have no magnetic order, and made weak magnets' moments several times too large. Its competing phases and elements may have used any of our builds. Put on one zero, their energies agreed within 0.13 meV per atom in nine of ten, but about one magnetic run in fifty ended in another state."}, "notes": ["The moments are spins alone, and a site's is that within a sphere whose radius is about 0.4 of its atom's shortest bond.", "A label such as La1 counts that element's sites, in the structure's order.", "The polarisation is averaged over about 0.1 eV."], "caution": "Some of these results are doubtful; see the notes after them.", "values": {"magnetic_order": "ferromagnetic", "kind_of_order_is_decided_in_this_method": false, "net_moment_μB_per_formula_unit": 1.14, "magnetisation_T": 0.023, "site_moments_μB": {"La1": 0.03}, "spin_polarisation_at_fermi_level_percent": 14}, "structure": {"cell": {"a": 12.231, "c": 13.58}, "sites": [["La", "18f", 0.0392, 0.2064, 0.3874], ["La", "18f", 0.0501, 0.8597, 0.8879], ["Ga", "18f", 0.0111, 0.4096, 0.261], ["C", "3a", 0, 0, 0]], "relaxed_in": "r²SCAN", "starting_structure": "a calculated one from the Alexandria database"}, "ground_state": {"method": "r²SCAN", "program": "dft", "energy_above_hull_meV_per_atom": 72}, "notes_on_the_results": {"notes": ["The magnetic order is undecided, since a rougher run with opposed spins, which are slight within the atomic spheres, ended near or below parallel spins and wasn't followed up. The values are for the lowest of the other states. DFT often gives a metal weak moments that the real one lacks, so this one's may not be real.", "No state is clearly lower than this one, of those found from seven collinear starts. One rougher run, whose opposed spins are slight within the atomic spheres, ended 1.8 meV per magnetic atom above parallel spins, and isn't counted among the other states. The atoms that count as magnetic here are half of the La."]}}